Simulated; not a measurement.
{"formula": "CePuH2I4", "space_group": "P-6m2", "property": "a calculation that gave no result", "of": {"calculation": "an absorption spectrum", "settings": {"gap": "HSE06", "wavelength": 589, "thickness": 500}}, "method": {"name": "an absorption spectrum, for the crystal as relaxed in r²SCAN+rVV10", "program": "dft"}, "notes": ["The remaining notes are on the crystal's structure and ground state.", "r²SCAN leaves the 4f electron of trivalent Ce at the Fermi level, which can make an insulator a metal. A partly filled 4f shell has several states in r²SCAN, and a calculation can end in one that is up to 0.1 eV per atom above the lowest.", "A partly filled 5f shell has several states in r²SCAN, and a calculation can end in one that is up to 0.1 eV per atom above the lowest, with another gap and another ranking of the magnetic orders.", "Beside the open 4f shell of trivalent Ce, Eu or Yb, the gap in r²SCAN+rVV10 usually opens at the 4f levels, and was 4 to 8 times too narrow in our tests on five oxides.", "r²SCAN+rVV10 can choose the wrong magnetic order, or give one to a crystal that really has none."], "caution": "The crystal's structure or ground state is in some doubt; see the notes after the results.", "structure": {"cell": {"a": 4.116, "c": 15.482}, "sites": [["Ce", "1a", 0, 0, 0], ["Pu", "1b", 0, 0, 0.5], ["H", "1c", "1/3", "2/3", 0], ["H", "1f", "2/3", "1/3", 0.5], ["I", "2h", "1/3", "2/3", 0.3622], ["I", "2i", "2/3", "1/3", 0.1409]], "relaxed_in": "r²SCAN+rVV10", "starting_structure": "a calculated one from the Open Quantum Materials Database"}, "ground_state": {"method": "r²SCAN+rVV10", "program": "dft", "energy_above_hull_meV_per_atom": 2, "magnetic_order": "antiferromagnetic", "kind_of_order_is_decided_in_this_method": false}, "notes_on_the_results": {"notes": ["The electrons settled in another state when the spectrum was calculated.", "The remaining notes are on the crystal's structure and ground state.", "The ground state's moments on plutonium are the spins alone, without the orbital moments that spin–orbit coupling brings. The real moments on plutonium, and their order, may be quite different, or they may vanish.", "The magnetic order is undecided, since the states that were compared may fill their orbitals differently.", "In its magnetic order, a distortion shifts atoms by up to 0.01 Å, which is averaged out in the structure that is given."]}, "run_times": {"this_calculation": ["r²SCAN+rVV10 single point with independent-particle optics (16 atoms, 100 k-points, 1 k-point for the optics, 69 empty bands, spin-polarised): 8.2 min on 16 vCPUs (AMD EPYC)."]}}